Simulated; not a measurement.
{"formula": "Ni2Rh2Ir", "space_group": "R-3m", "property": "magnetic ground state among collinear orders", "method": {"name": "r²SCAN", "program": "dft", "known_error": "On metals of V to Ni other than oxides and halides in our tests, it told rightly whether a magnet has a net moment or is an antiferromagnet in 82 of 96, made strong magnets' net moments 14% too large on average, and gave moments to 13 of 22 that have no magnetic order. Its competing phases and elements may have used any of our builds. Put on one zero, their energies agreed within 0.13 meV per atom in nine of ten, but about one magnetic run in fifty ended in another state."}, "notes": ["The moments are spins alone, and a site's is that within a sphere whose radius is about 0.4 of its atom's shortest bond.", "The values with spin–orbit coupling rest on a further run, with no atom moved and the spins started along c. All the others leave it out.", "Plain r²SCAN's moments in the antiferromagnetic metals that we tested were about right where the measured ones are large, but 1 to 2 μB too high where those are about 2 μB or less. Plain r²SCAN also gives moments, small or large, to many metals that have no magnetic order."], "caution": "Some of these results are doubtful; see the notes after them.", "structure": {"cell": {"a": 2.652, "c": 31.576}, "sites": [["Ni", "6c", 0, 0, 0.197], ["Rh", "6c", 0, 0, 0.4038], ["Ir", "3a", 0, 0, 0]], "relaxed_in": "r²SCAN", "starting_structure": "a calculated one from the Alexandria database"}, "values": {"magnetic_order": "antiferromagnetic", "kind_of_order_is_decided_in_this_method": false, "net_moment_μB_per_formula_unit": 0.0, "site_moments_μB": {"Ni": [0.92, -0.92], "Rh": [0.35, -0.35]}, "with_spin_orbit": {"sizes_of_spin_moments_μB": {"Ni": 0.92, "Rh": 0.31}}, "without_it_on_the_same_k_points": {"sizes_of_spin_moments_μB": {"Ni": 0.92, "Rh": 0.31}}, "list_of_orders": [{"order": "the ground state's order (spins opposed in none of the Ni–Ni pairs at 2.45 Å and all of the Rh–Rh pairs at 4.71 Å)", "energy_meV_per_magnetic_atom": -1.9}, {"order": "parallel spins", "energy_meV_per_magnetic_atom": 0}, {"order": "spins opposed in all of the Ni–Ni pairs at 2.45 Å and all of the Rh–Rh pairs at 4.71 Å (0.7 μB on Ni)", "energy_meV_per_magnetic_atom": 47}]}, "ground_state": {"method": "r²SCAN", "program": "dft", "energy_above_hull_meV_per_atom": 71}, "notes_on_the_results": {"notes": ["By their coarse meshes of k-points, the list's energies can be several meV off.", "The magnetic order is undecided, since the lowest states are too close to rank with confidence. One of them has a net moment of 2.4 μB per formula unit, and the values are for another. Spins are parallel out to 8.33 Å, and opposed in 1/3 of the Ni–Ni pairs at 8.74 Å and in all at 9.14 Å. The spins form (001) layers 1.9 to 8.6 Å apart, two up and two down.", "This is the lowest state found from 12 collinear starts. The list's distances and energies, per Ni, are from rougher runs with fewer k-points, on the structure relaxed from parallel spins. With the two compared states relaxed and with the full k-points, this state lies 3.2 meV per Ni below parallel spins. The list leaves out further states, from +47 up."]}}